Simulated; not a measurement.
{"formula": "Cs2BaV3F12", "space_group": "C2/m", "property": "orbital make-up of the electronic states", "method": {"name": "r²SCAN+U (U = 1 eV on V), with Löwdin's projections of the states", "program": "our DFT code", "known_error": "In our tests on eleven compounds of Cr to Ni, VASP's U, which acts on other orbitals than our DFT code's, gave the d states 1 to 9 points more of the valence edge, in one made the lowest empty state another band's, and moved the d states' centre up by up to 0.4 eV and the anion's p down by up to 0.6 in the five where those were compared, while another choice of orbitals often changes a share by 10 to 60% of itself."}, "notes": ["Our DFT code projects the states on free atoms' orbitals, made orthogonal by Löwdin's method, and our own script averages over energy, so counts and shares are approximate.", "A shell's centre is the mean energy of the middle 80% of its filled states, over all its element's atoms, and its marks are the means around their 10% and 90% points. Its count includes its share of the bonds, so a formally empty shell has one too.", "What a shell has below the lowest energy that is counted, as in the 2s bands of N, O and F, is left out, so its count can be short.", "Energies are from the Fermi level, and states are counted down to −12 eV, or −17 for Cs 5p and Ba 5p. A shell may have gaps between its marks, so its centre is a mean and needn't be a level. Weight in a distant band can pull a mark far out, and the centre too.", "The U lowers the filled states of the shell that it acts on and raises the empty ones, so these figures depend on its size.", "Densities of states are of both spins, and are converged to about 5%, except beside narrow peaks and in dips. Those at the Fermi level are averaged over about 0.1 eV, so beside a steep edge they take in its tail.", "The empty d shell of Cs isn't projected on, though those of Ca, Sr and Ba are. So the other atoms' figures take in part of that weight, and can read up to about a fifth higher than they would beside one of those three.", "The rest of the states lies in shells that aren't named, such as most elements' outer s, or in no orbital, as between the atoms. Most metals' empty p shells aren't projected on, so their neighbours' counts and shares take in part of that weight.", "The empty d shell of Ba is projected on for the shares, and not for the counts.", "The d shell of Ba is wide enough to take in part of the neighbours' states, so its weight at the Fermi level can be too high.", "These states are calculated without spin–orbit coupling, which would split Ba 5p and Cs 5p.", "The remaining notes are on the crystal's structure and ground state.", "r²SCAN+U can choose the wrong magnetic order, or give one to a crystal that really has none.", "With a U, an order of the d orbitals can distort a crystal far more than it really does."], "caution": "The crystal's structure or ground state is in some doubt; see the notes after the results.", "structure": {"cell": {"a": 13.165, "b": 7.563, "c": 7.318, "beta": 123.15}, "sites": [["Cs", "4i", 0.3734, 0, 0.1637], ["Ba", "2a", 0, 0, 0], ["V", "2c", 0, 0, 0.5], ["V", "4f", 0.25, 0.25, 0.5], ["F", "4i", 0.1233, 0, 0.7996], ["F", "4i", 0.3031, 0, 0.5311], ["F", "8j", 0.0807, 0.1817, 0.4289], ["F", "8j", 0.1768, 0.231, 0.1824]], "relaxed_in": "r²SCAN+U (U = 1 eV on V)", "starting_structure": "a calculated one from the Alexandria database"}, "values": {"filled_shells": {"Cs 5p": {"electrons_per_atom": 6.0, "centre_eV": -9.05, "lower_mark_eV": -9.3, "upper_mark_eV": -7.8}, "Ba 5p": {"electrons_per_atom": 5.9, "centre_eV": -13.18, "lower_mark_eV": -13.3, "upper_mark_eV": -11.9}, "V 3d": {"electrons_per_atom": 3.1, "centre_eV": -2.92, "lower_mark_eV": -7.5, "upper_mark_eV": -0.6}, "F 2p": {"electrons_per_atom": 5.7, "centre_eV": -6.23, "lower_mark_eV": -7.8, "upper_mark_eV": -5.1}}, "mean_states_per_eV_per_atom_in_ranges_from_the_fermi_level": {"−1.5 to 0 eV": 0.19, "−0.3 to 0 eV": 0.18, "0 to 0.3 eV": 0.35, "0 to 1.5 eV": 0.1}, "shares_at_the_fermi_level_percent": {"V 3d": 88, "F 2p": 11, "the rest": 1}}, "ground_state": {"method": "r²SCAN+U", "program": "our DFT code", "energy_above_hull_meV_per_atom": 12, "magnetic_order": "ferromagnetic", "kind_of_order_is_decided_in_this_method": false}, "notes_on_the_results": {"notes": ["Within 1.5 eV of the Fermi level the density of states, per eV and atom and averaged over about 0.1 eV, is highest (0.80) at −0.95 eV. It stays above half of that from −1.03 to −0.83 eV. Unaveraged, it is under 0.002, as in a gap or a very light band, from about +0.33 to +1.43 eV.", "The remaining notes are on the crystal's structure and ground state.", "The crystal's relaxation moved far from the starting structure.", "The crystal's relaxation began in space group R-3m with 18 atoms in the primitive cell, and didn't keep that symmetry.", "The magnetic order is undecided, since the lowest states are too close to rank with confidence.", "The electrons with a U may settle in several states, and this is the lowest that a search found in this cell.", "The ground state's Fermi level lies about 0.3 eV above a gap of about 0.5 eV, with 1 electron between them for every 18 atoms, and about 0.3 eV below a gap of about 1.2 eV, with 2 holes between them for every 18 atoms.", "The crystal comes out as a metal with its U, which suits insulators: a U favours moments, and an order of charges or orbitals that would open a gap can be missed."]}, "run_times": {"this_property": ["Our DFT code, r²SCAN+U single point with density of states, 2 runs (18 atoms, 294 k-points, 1,584-point k-mesh for the density of states, spin-polarised): 12 to 16 min each on 16 vCPUs (Intel Xeon).", "Of these, the runs added for the analysis of the shells (methods run: r²SCAN+U) used 3.3 vCPU-hours.", "Of these, the runs added for the analysis of the Fermi level (methods run: r²SCAN+U) used 4.3 vCPU-hours.", "A calculation may also rest on runs that weren't added for it."]}}